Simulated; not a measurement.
{"formula": "AuAlBr3Cl", "space_group": "P1", "property": "effective masses", "method": {"name": "r²SCAN+rVV10 without spin–orbit coupling or phonons, as the bare bands' conductivity masses, averaged over each edge's carriers at 300 K", "program": "The DFT code and BoltzTraP2 26.3.1", "known_error": "In our tests against HSE06 with spin–orbit coupling, r²SCAN's mean masses were 8% off for the electrons of 12 semiconductors and 13% off for the holes of nine, which were mostly too light."}, "notes": ["A carrier's mass is the harmonic mean over directions.", "The distance to the next band is the least at one k-point, among the states within 0.1 eV of the edge.", "Spin–orbit coupling on its heavy atoms can change the masses markedly.", "Coordinates of k are in the reciprocal axes of the conventional cell.", "The remaining notes are on the crystal's structure and ground state.", "In our tests on compounds of Rh, Ir, Pd, Pt or Au with oxygen or a halogen, the gap in r²SCAN+rVV10 was typically 30 to 50% narrower than HSE06's, which may itself be too wide.", "With spin–orbit coupling a gap in r²SCAN+rVV10 is usually too narrow, so it needn't be nearer the real one than the gap without."], "values": {"electron_mass_mₑ": 0.42, "electron_masses_by_direction_mₑ": {"at 2° from [1−10]": 0.22, "at 7° from the normal to the ab plane": 0.72, "at 9° from [110]": 0.95}, "electron_density_of_states_mass_mₑ": 0.52, "effective_density_of_conduction_states_at_300_K_per_cm3": 9.3e+18, "conduction_bottom_at": "Γ", "distance_to_the_next_conduction_band_eV": 1.8, "hole_mass_mₑ": 1.0, "hole_masses_by_direction_mₑ": {"at 5° from c": 0.43, "at 4° from [1−10]": 2.7, "at 24° from [11−1]": 4.1}, "hole_density_of_states_mass_mₑ": 2.4, "effective_density_of_valence_states_at_300_K_per_cm3": 9.3e+19, "valence_top_at": "near k = (0.27, −0.27, 0.5)", "distance_to_the_next_valence_band_eV": 0.77}, "structure": {"cell": {"a": 5.487, "b": 6.066, "c": 6.724, "alpha": 65.56, "beta": 68.51, "gamma": 94.77}, "sites": [["Au", "1a", 0, 0, 0], ["Al", "1a", 0.1526, 0.6529, 0.6956], ["Br", "1a", 0.2815, 0.7121, 0.9763], ["Br", "1a", 0.7453, 0.3144, 0.9598], ["Br", "1a", 1.0418, 0.9945, 0.4763], ["Cl", "1a", 0.4629, 0.547, 0.4867]], "relaxed_in": "r²SCAN+rVV10", "starting_structure": "a calculated one from the Open Quantum Materials Database"}, "ground_state": {"method": "r²SCAN+rVV10", "program": "dft", "energy_above_hull_meV_per_atom": 70, "magnetic_order": "none"}, "run_times": {"this_property": ["r²SCAN+rVV10 single point with band energies, 5 runs (6 atoms, 64 k-points): from 10 s (bands at 164 k-points) to 17 s (bands at 320 k-points) on 16 vCPUs (Intel Xeon), summing to 70 s.", "r²SCAN+rVV10 single point with band energies (6 atoms, 64 k-points, bands at 1 k-point): 18 s on 4 vCPUs (Intel Xeon).", "BoltzTraP2, band interpolation and Boltzmann transport (6 atoms, 2 bands, 689 irreducible k-points): 9 s on 4 vCPUs (AMD EPYC).", "Together these used 20 vCPU-minutes."]}}